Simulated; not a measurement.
{"formula": "Mg3Pt2Sn", "space_group": "Pmc2_1", "property": "Bader charges", "method": {"name": "r²SCAN, with Bader's analysis of the density", "program": "our DFT code", "known_error": "In our tests on over 100 crystals, our DFT code's and VASP's mean charges of an element differed by 0.01 e in the median, and by about 0.3 e at most, in perchlorates, where our DFT code's match a calculation with all the electrons."}, "notes": ["Sites are numbered by element in the order of the structure's list, and are given only where an element's atoms differ by 0.05 e or more.", "A Bader charge is not an oxidation state: in a salt it's usually smaller, and in an alloy it also counts how the atoms share the space.", "Our own script averages the atoms' charges, and gives any maximum of the density on a bond between two like atoms of a non-metal or metalloid to those atoms.", "Electrons between the atoms, as in an electride, count as an atom's unless the density has a maximum there.", "The values leave out spin–orbit coupling."], "values": {"mean_charges_e": {"Mg": 1.56, "Pt": -2.54, "Sn": 0.38}, "charges_of_unlike_sites_e": {"Pt1": -2.16, "Pt2": -2.91}, "mean_basin_volumes_Å3": {"Mg": 6.2, "Pt": 35.2, "Sn": 21.5}}, "structure": {"cell": {"a": 4.115, "b": 8.379, "c": 6.408}, "sites": [["Mg", "2a", 0, 0.0699, 0], ["Mg", "2a", 0, 0.2956, 0.4], ["Mg", "2b", 0.5, 0.1963, 0.6967], ["Pt", "2a", 0, 0.3956, 0.7933], ["Pt", "2b", 0.5, 0.1122, 0.2896], ["Sn", "2b", 0.5, 0.408, 0.0899]], "relaxed_in": "r²SCAN", "starting_structure": "a calculated one from the Alexandria database"}, "ground_state": {"method": "r²SCAN", "program": "our DFT code", "energy_above_hull_meV_per_atom": 78, "magnetic_order": "none"}, "run_times": {"this_property": ["Our DFT code, r²SCAN single point with Bader charges (12 atoms, 400 k-points): 57 s on 4 vCPUs (AMD EPYC)."]}}